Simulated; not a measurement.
{"formula": "CaPdBN", "space_group": "P4/nmm", "property": "barrier to an atom's migration", "of": {"atom": "Ca", "mechanism": "vacancy", "path": "the easiest"}, "method": {"name": "r²SCAN in a supercell, on paths from nudged elastic bands in the learned potential PET-MAD", "program": "The DFT code, with UPET 0.3.1 and ASE 3.30 for the paths", "known_error": ""}, "notes": ["The barrier is the least energy, above the lowest form of one isolated vacancy, at which the hops that were found join into an endless path. The energy to make the vacancy, its binding to other defects, and zero-point motion are left out.", "The supercell has 64 atoms and repeats every 10.6 Å, with the crystal's lattice held. The vacancy is neutral, since the crystal comes out as a metal. If the real one has a gap, its vacancy may be charged, and have another barrier.", "The potential's own figures and the size corrections come from structures that the learned potential PET-MAD relaxed and DFT didn't. The potential was trained on r²SCAN.", "Only hops between Ca's own sites were tried, though in an alloy a path through another element's may be lower.", "Each energy has its own size correction, for the strain between the defect and its periodic copies, which the potential finds in a cell of 320 atoms.", "Fixed settings of the search for hops, unless a run says otherwise: BFGS relaxes the defect's forms to 0.015 eV/Å or for 150 steps, whichever comes first. Each hop is first relaxed halfway along, in up to 5 of the roomiest ways past the atoms in between. Only hops that may bear on a barrier, and a few more, get a band, by one of those ways. Another way gets one only if its middle lies below that band's top, so a lower way can be missed. A band starts with 5 to 9 images between its ends, and has springs of 1 eV/Å² and the improved tangent. FIRE moves it to 0.3 eV/Å or for 25 steps, and then, with its top image climbing and looser limits for the others, to 0.04 eV/Å or for 80 steps. A band that passes a resting place is split there. A top image that hasn't settled is then moved on its own, by BFGS. A hop is given up if its ends relax to other places, if over 0.12 eV/Å is left on its top image, or if an atom jumps over 2.2 Å between images. In a larger cell BFGS relaxes each form and saddle to 0.01 eV/Å or for 110 steps, with a saddle kept from moving along its unstable mode, or along its band if none is found. It counts as lost there if its fastest atom's distance to one of its 4 nearest neighbours changes by over 0.3 Å. Any band still running 120 minutes into the search is stopped, and so is any relaxation at 180 minutes.", "Fixed settings of the denser bands in PET-MAD: up to 12 hops that still have no saddle, and may decide the easiest path or the barrier that was asked for, get such bands from two starts, and keep the lower. Those have 7 to 35 images between their ends, whatever number the run has set, and springs of 5 eV/Å². FIRE moves them whole for up to 250 steps, and only then do their top images climb, by BFGS. They are given up 220 minutes into the search, and in this potential the search's other two limits on time are 180 minutes longer than usual.", "Fixed settings of DFT's correction of a hop: it takes up to 10 quasi-Newton steps, which start from the potential's force constants and move no atom over 0.2 Å. They end once the next is predicted to change the energy by under 0.02 eV, or 0.06 after the last that is allowed, and that change is added. A saddle whose first forces reach 0.15 eV/Å (rms) is also tested by a step off it, if any step is left."], "caution": "Some of these results are doubtful; see the notes after them.", "values": {"barrier_eV": 1.41, "path_crosses_the_crystal": "in the ab plane", "hops_calculated_in_DFT": [{"between": "two Ca sites", "length_Å": 3.76, "direction": "along a", "saddle_above_the_lowest_form_eV": 1.41}, {"between": "two Ca sites", "length_Å": 3.59, "saddle_above_the_lowest_form_eV": 1.59}], "neighbours_of_the_moving_atom": {"at_the_limiting_saddle": "4 N at 2.28 to 2.57 Å and 2 B at 2.68 Å", "nearest_other_atom_there": "Ca at 2.95 Å", "nearest_N_there_had_they_not_moved": "1.92 to 2.71 Å", "nearest_N_when_it_is_on_its_lattice_site": "5 at 2.38 to 2.66 Å"}, "size_correction_in_the_barrier_eV": -0.12, "by_the_learned_potential_alone": {"barrier_eV": 1.47, "energies_along_the_limiting_hop_without_size_correction_eV": [0.0, 0.34, 0.98, 1.47, 1.59, 1.46, 0.96, 0.33, 0.0], "limiting_hop_bows_by_Å": 0.4}}, "structure": {"origin_choice": 2, "cell": {"a": 3.76, "c": 7.617}, "sites": [["Ca", "2c", 0.25, 0.25, 0.3414], ["Pd", "2a", 0.75, 0.25, 0], ["B", "2c", 0.25, 0.25, 0.8323], ["N", "2c", 0.25, 0.25, 0.6538]], "relaxed_in": "r²SCAN", "starting_structure": "a calculated one from the Materials Cloud three-dimensional crystals database, as copied in the data set Massive Atomic Diversity"}, "ground_state": {"method": "r²SCAN", "program": "dft", "energy_above_hull_meV_per_atom": 11, "magnetic_order": "none"}, "notes_on_the_results": {"notes": ["On the potential's vacancy and saddle, r²SCAN found forces of 0.10 eV/Å (rms). Relaxing them in r²SCAN moved atoms by up to 0.02 Å. That took 1 step for the vacancy and 1 step for the saddle.", "No barrier is given for all three directions, since the search in the learned potential found no path in all three directions among the hops of up to 6.3 Å that it screened. It dropped 2 of those, for lying over about 5 eV halfway or for sliding to another resting place. Longer hops weren't tried.", "In the supercell the potential has 1.59 eV for the saddle that limits its own easiest path, and on the same structures, with no atom moved, a second potential, PET-OMat, has 1.63 eV.", "The search follows a limited number of forms and hops, and can miss a lower path. Of 4 candidate hops, 2 were followed to a saddle.", "The remaining notes are on the crystal's structure and ground state.", "The ground state's bands, in r²SCAN, touch or overlap only slightly, and that functional can close a real gap."]}, "run_times": {"this_property": ["The learned potential PET-MAD, relaxations and nudged elastic bands for a vacancy's hops, then single points of the smaller cell in PET-OMat (63 atoms, at least 2 paths, minima and saddles relaxed again with 319 atoms): 2.2 min on 16 vCPUs (AMD EPYC).", "The learned potential PET-MAD, finite-difference Hessian to precondition DFT's steps, 3 runs (63 atoms): 50 to 71 s each on 4 vCPUs (AMD EPYC), summing to 3.1 min.", "r²SCAN single point, 6 runs (63 atoms, 75 k-points): 38 to 81 s each on 16 vCPUs (AMD EPYC), summing to 5.7 min.", "Together these used 2.3 vCPU-hours."]}}